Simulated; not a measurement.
{"formula": "CaPd5Sn3", "space_group": "Cmcm", "property": "electric field gradients and quadrupole couplings", "method": {"name": "r²SCAN", "program": "our DFT code", "known_error": "In our tests on 74 crystals, 83 quadrupole couplings of various elements lay typically 10% from the measured ones, and within 25% four times in five, though small ones can be far off."}, "notes": ["The gradients are for atoms at rest. Vzz is the tensor's principal value of largest size. A coupling is the size of eQVzz/h, for the isotope's tabulated quadrupole moment Q (Stone, IAEA, INDC(NDS)-0833, 2021). A site's number counts its element's sites in the structure's order.", "Spin–orbit coupling is left out, which can move the gradients at and beside Sn. In our tests it moved some heavy elements' by next to nothing, and Bi's in Bi₂Se₃ by over half."], "caution": "Some of these results are doubtful; see the notes after them.", "values": {"sites": {"Ca": {"Vzz_1e21_V_per_m2": -0.65, "asymmetry": 0.67, "Vzz_axis": "along a", "isotope": "43Ca", "quadrupole_coupling_size_MHz": 0.642, "highest_NQR_line_MHz": 0.131}, "Pd1": {"Vzz_1e21_V_per_m2": -7.04, "asymmetry": 0.13, "isotope": "105Pd", "quadrupole_coupling_size_MHz": 112, "highest_NQR_line_MHz": 33.6}, "Pd2": {"Vzz_1e21_V_per_m2": -4.34, "asymmetry": 0.14, "isotope": "105Pd", "quadrupole_coupling_size_MHz": 69.2, "highest_NQR_line_MHz": 20.7}, "Pd3": {"Vzz_1e21_V_per_m2": -5.47, "asymmetry": 0.45, "isotope": "105Pd", "quadrupole_coupling_size_MHz": 87.2, "highest_NQR_line_MHz": 25.2}, "Sn1": {"Vzz_1e21_V_per_m2": 9.14, "asymmetry": 0.96}, "Sn2": {"Vzz_1e21_V_per_m2": -7.96, "asymmetry": 0.51}}}, "structure": {"cell": {"a": 4.004, "b": 13.998, "c": 13.388}, "sites": [["Ca", "4c", 0, 0.1126, 0.25], ["Pd", "4a", 0, 0, 0], ["Pd", "8f", 0, 0.1949, 0.5653], ["Pd", "8f", 0, 0.452, 0.1448], ["Sn", "4c", 0, 0.8721, 0.25], ["Sn", "8f", 0, 0.3785, 0.5465]], "relaxed_in": "r²SCAN", "starting_structure": "a guess, made by putting other elements into a known structure and scaling its cell"}, "ground_state": {"method": "r²SCAN", "program": "our DFT code", "energy_above_hull_meV_per_atom": 84, "magnetic_order": "none"}, "notes_on_the_results": {"notes": ["The gradient at Pd1, Pd2 and Pd3 is what is left of large parts that cancel. In our repeats of gradients over 0.3 × 10²¹ V/m² that passed our other checks, our DFT code's and VASP's sizes differed by over a quarter at 3 of 36 sites of Pd and 12 of 55 of Pt.", "At Pd1, Pd2, Pd3, Sn1 and Sn2, a coarser mesh of k-points may change the gradient by up to a quarter, or by 0.04 × 10²¹ V/m² where it is small.", "Where the asymmetry is near 1, Vzz's sign and axis say little.", "The remaining notes are on the crystal's structure and ground state.", "The crystal's relaxation moved far from the starting structure."]}, "run_times": {"this_property": ["Our DFT code, r²SCAN single point with electric field gradients, 2 runs (18 atoms): 17 s (240 k-points) and 70 s (576 k-points) on 16 vCPUs (Intel Xeon)."]}}